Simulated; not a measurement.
{"formula": "La2GaSn", "space_group": "Amm2", "property": "a calculation that gave no result", "of": {"calculation": "magnetocrystalline anisotropy", "settings": {"functional": "r2SCAN", "self-consistent": false}}, "method": {"name": "magnetocrystalline anisotropy, for the crystal as relaxed in r²SCAN", "program": "dft"}, "notes": ["The remaining notes are on the crystal's structure and ground state.", "r²SCAN can give a metal moments that are too large, or that the real one lacks, and can choose the wrong order."], "caution": "The crystal's structure or ground state is in some doubt; see the notes after the results.", "structure": {"cell": {"a": 4.358, "b": 4.716, "c": 11.815}, "sites": [["La", "2a", 0, 0, 0], ["La", "2b", 0.5, 0, 0.2829], ["Ga", "2a", 0, 0, 0.7219], ["Sn", "2b", 0.5, 0, 0.5725]], "relaxed_in": "r²SCAN", "starting_structure": "a calculated one, made by putting other elements into a structure from the Materials Project or the Crystallography Open Database and relaxing it with the learned potential PET-OMat"}, "ground_state": {"method": "r²SCAN", "program": "dft", "energy_above_hull_meV_per_atom": 29, "magnetic_order": "ferromagnetic", "kind_of_order_is_decided_in_this_method": false}, "notes_on_the_results": {"notes": ["The anisotropy is not settled, since the spins' response to spin–orbit coupling could not be solved.", "The remaining notes are on the crystal's structure and ground state.", "The magnetic order is undecided, since the lowest states are too close to rank with confidence."]}, "run_times": {"this_calculation": ["r²SCAN single point with force-theorem magnetic anisotropy, stopped by an error (4 atoms, 384 k-points, spin-polarised): 36 s on 16 vCPUs (AMD EPYC)."]}}